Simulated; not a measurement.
{"formula": "Ba4Zn3Si5", "space_group": "P-6m2", "property": "orbital make-up of the electronic states", "method": {"name": "r²SCAN, with Löwdin's projections of the states", "program": "our DFT code", "known_error": "In our tests on 61 crystals, our DFT code and VASP agreed within 0.05 eV on a centre and 1 point on a share nine times in ten, but another choice of orbitals often changes a share by 10 to 60% of itself, and typically moves a centre by 0.1 eV, or by 0.3 for an early metal's d and 0.7 for a metal's p."}, "notes": ["Our DFT code projects the states on free atoms' orbitals, made orthogonal by Löwdin's method, and our own script averages over energy, so counts and shares are approximate.", "A shell's centre is the mean energy of the middle 80% of its filled states, over all its element's atoms, and its marks are the means around their 10% and 90% points. Its count includes its share of the bonds, so a formally empty shell has one too.", "In our tests against measurement (in arXiv:1505.05245 and arXiv:2007.11150), r²SCAN put the d states of Zn and Cd 1.6 to 3.2 eV too high.", "Energies are from the Fermi level, and states are counted down to −17 eV. A shell may have gaps between its marks, so its centre is a mean and needn't be a level. Weight in a distant band can pull a mark far out, and the centre too.", "Densities of states are of both spins, and are converged to about 5%, except beside narrow peaks and in dips. Those at the Fermi level are averaged over about 0.1 eV, so beside a steep edge they take in its tail.", "The rest of the states lies in shells that aren't named, such as most elements' outer s, or in no orbital, as between the atoms. Most metals' empty p shells aren't projected on, so their neighbours' counts and shares take in part of that weight.", "The empty d shell of Ba is projected on for the shares, and not for the counts.", "The d shell of Ba is wide enough to take in part of the neighbours' states, so its weight at the Fermi level can be too high.", "These states are calculated without spin–orbit coupling, which would split Ba 5p."], "structure": {"cell": {"a": 4.298, "c": 19.923}, "sites": [["Ba", "2g", 0, 0, 0.1247], ["Ba", "2g", 0, 0, 0.3745], ["Zn", "1c", "1/3", "2/3", 0], ["Zn", "2i", "2/3", "1/3", 0.2504], ["Si", "1d", "1/3", "2/3", 0.5], ["Si", "1e", "2/3", "1/3", 0], ["Si", "1f", "2/3", "1/3", 0.5], ["Si", "2h", "1/3", "2/3", 0.2487]], "relaxed_in": "r²SCAN", "starting_structure": "a calculated one, made by putting other elements into a structure from the Materials Project or the Crystallography Open Database and relaxing it with the learned potential PET-OMat"}, "values": {"filled_shells": {"Ba 5p": {"electrons_per_atom": 6.0, "centre_eV": -13.63, "lower_mark_eV": -13.9, "upper_mark_eV": -13.1}, "Zn 3d": {"electrons_per_atom": 10.0, "centre_eV": -7.31, "lower_mark_eV": -7.7, "upper_mark_eV": -7.0}, "Si 3p": {"electrons_per_atom": 3.8, "centre_eV": -2.16, "lower_mark_eV": -6.1, "upper_mark_eV": -0.6}}, "states_at_the_fermi_level_per_eV_per_atom": 0.39, "mean_states_per_eV_per_atom_in_ranges_from_the_fermi_level": {"−1.5 to 0 eV": 0.6, "−0.3 to 0 eV": 0.36, "0 to 0.3 eV": 0.37, "0 to 1.5 eV": 0.4}, "shares_at_the_fermi_level_percent": {"Ba 5d": 41, "Si 3p": 40, "Zn 3d": 1, "the rest": 18}, "states_at_the_fermi_level_per_eV_per_atom_of_its_element": {"Ba 5d": 0.47, "Zn 3d": 0.012, "Si 3p": 0.38}}, "ground_state": {"method": "r²SCAN", "program": "our DFT code", "energy_above_hull_meV_per_atom": 43, "magnetic_order": "none"}, "notes_on_the_results": {"notes": ["Within 1.5 eV of the Fermi level the density of states, per eV and atom and averaged over about 0.1 eV, is highest (0.91) at −1.00 eV. It stays above half of that from −1.83 to −0.38 eV, which reaches beyond those 1.5 eV. Within 1.5 eV of the Fermi level it is lowest (0.28) at +1.25 eV."]}, "run_times": {"this_property": ["Our DFT code, r²SCAN single point with density of states, 2 runs (12 atoms, 300 k-points, 1,296-point k-mesh for the density of states): 27 to 32 s each on 16 vCPUs (AMD EPYC).", "Of these, the runs added for the analysis of the shells (methods run: r²SCAN) used 7.2 vCPU-minutes.", "Of these, the runs added for the analysis of the Fermi level (methods run: r²SCAN) used 8.5 vCPU-minutes.", "A calculation may also rest on runs that weren't added for it."]}}